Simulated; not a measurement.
{"formula": "Ba2Y2Bi2S", "space_group": "I4/mmm", "property": "orbital make-up of the electronic states", "method": {"name": "r²SCAN+rVV10, with Löwdin's projections of the states", "program": "our DFT code", "known_error": "In our tests on 61 crystals, our DFT code and VASP agreed within 0.05 eV on a centre and 1 point on a share nine times in ten, but another choice of orbitals often changes a share by 10 to 60% of itself, and typically moves a centre by 0.1 eV, or by 0.3 for an early metal's d and 0.7 for a metal's p."}, "notes": ["Our DFT code projects the states on free atoms' orbitals, made orthogonal by Löwdin's method, and our own script averages over energy, so counts and shares are approximate.", "A shell's centre is the mean energy of the middle 80% of its filled states, over all its element's atoms, and its marks are the means around their 10% and 90% points. Its count includes its share of the bonds, so a formally empty shell has one too.", "Energies are from the Fermi level, and states are counted down to −17 eV. A shell may have gaps between its marks, so its centre is a mean and needn't be a level. Weight in a distant band can pull a mark far out, and the centre too.", "Densities of states are of both spins, and are converged to about 5%, except beside narrow peaks and in dips. Those at the Fermi level are averaged over about 0.1 eV, so beside a steep edge they take in its tail.", "The rest of the states lies in shells that aren't named, such as most elements' outer s, or in no orbital, as between the atoms. Most metals' empty p shells aren't projected on, so their neighbours' counts and shares take in part of that weight.", "The empty d shell of Ba is projected on for the shares, and not for the counts.", "The d shells of Ba and Y are wide enough to take in part of the neighbours' states, so their weight in the filled states and at the Fermi level can be too high.", "These states are calculated without spin–orbit coupling, which would split Ba 5p and Bi 6p."], "values": {"filled_shells": {"Ba 5p": {"electrons_per_atom": 6.0, "centre_eV": -14.82, "lower_mark_eV": -15.1, "upper_mark_eV": -14.4}, "Y 4d": {"electrons_per_atom": 2.2, "centre_eV": null, "lower_mark_eV": null, "upper_mark_eV": -0.2}, "Bi 6s": {"electrons_per_atom": 1.7, "centre_eV": -11.17, "lower_mark_eV": -11.4, "upper_mark_eV": -10.9}, "Bi 6p": {"electrons_per_atom": 4.4, "centre_eV": -2.71, "lower_mark_eV": -3.6, "upper_mark_eV": -1.9}, "S 3p": {"electrons_per_atom": 4.7, "centre_eV": -5.42, "lower_mark_eV": -6.4, "upper_mark_eV": -4.4}}, "states_at_the_fermi_level_per_eV_per_atom": 0.82, "mean_states_per_eV_per_atom_in_ranges_from_the_fermi_level": {"−1.5 to 0 eV": 0.2, "−0.3 to 0 eV": 0.65, "0 to 0.3 eV": 1.24, "0 to 1.5 eV": 0.93}, "shares_at_the_fermi_level_percent": {"Ba 5d": 46, "Y 4d": 42, "Bi 6p": 3, "S 3p": 1, "the rest": 8}, "states_at_the_fermi_level_per_eV_per_atom_of_its_element": {"Ba 5d": 1.3, "Y 4d": 1.19, "Bi 6s": 0.014, "Bi 6p": 0.086, "S 3p": 0.074}}, "structure": {"cell": {"a": 5.196, "c": 17.837}, "sites": [["Ba", "4e", 0, 0, 0.174], ["Y", "4c", 0, 0.5, 0], ["Bi", "4e", 0, 0, 0.378], ["S", "2a", 0, 0, 0]], "relaxed_in": "r²SCAN+rVV10", "starting_structure": "a calculated one from the Alexandria database"}, "ground_state": {"method": "r²SCAN+rVV10", "program": "our DFT code", "energy_above_hull_meV_per_atom": 57, "magnetic_order": "none"}, "notes_on_the_results": {"notes": ["Part of Y 4d lies far down, among the s bands, which pull its lower mark down to −10.1 eV, and can pull its centre too, which comes out at −3.16 eV, so neither is given as a value.", "Within 1.5 eV of the Fermi level the density of states, per eV and atom and averaged over about 0.1 eV, is highest (1.42) at +0.15 eV. It stays above half of that from −0.13 to +1.43 eV. Within 1.5 eV of the Fermi level it is lowest (0.012) at −1.30 eV."]}, "run_times": {"this_property": ["Our DFT code, r²SCAN+rVV10 single point with density of states, 2 runs (7 atoms, 7×7×7 k-mesh, 13×13×13 k-mesh for the density of states): 20 to 22 s each on 16 vCPUs.", "Of these, the runs added for the analysis of the shells (methods run: r²SCAN+rVV10) used 5.9 vCPU-minutes.", "Of these, the runs added for the analysis of the Fermi level (methods run: r²SCAN+rVV10) used 5.3 vCPU-minutes.", "A calculation may also rest on runs that weren't added for it."]}}